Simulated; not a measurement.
{"formula": "Ta2Cr2CoNi", "space_group": "Amm2", "property": "plasma frequency and Fermi velocity", "method": {"name": "r²SCAN", "program": "The DFT code and BoltzTraP2 26.3.1", "known_error": "In our tests on 28 metals, its plasma frequencies missed the measured ones by 13% in the median and were mostly too high, most of all in the magnets Fe and FeSn, at 1.7 and 2.6 times the measured."}, "notes": ["BoltzTraP2 interpolated the bands from 616 irreducible k-points. The sums over the Fermi surface are at 300 K, without spin–orbit coupling. The plasma frequency is Drude's, unscreened. All electrons are taken to have one mean free path λ, which isn't calculated. Correlations that make electrons heavier are left out.", "These are the figures of the magnetic order that is given, and can change much with that order.", "The remaining notes are on the crystal's structure and ground state.", "r²SCAN puts the magnetic metals Cr, Fe and Co too low in energy beside many of their compounds, so one that has been made can seem unstable, most of all where that element is among its competing phases.", "r²SCAN can give a metal moments that are too large, or that the real one lacks, and can choose the wrong order."], "caution": "The crystal's structure or ground state is in some doubt; see the notes after the results.", "values": {"plasma_frequency_eV": 2.24, "rms_fermi_velocity_1e5_m_per_s": 1.66, "resistivity_times_mean_free_path_1e-16_ohm_m2": 18.0, "lowest_plasma_frequency_eV": 2.19, "highest_plasma_frequency_eV": 2.34, "resistivity_times_mean_free_path_along_best_axis_1e-16_ohm_m2": 15.9, "resistivity_times_mean_free_path_along_worst_axis_1e-16_ohm_m2": 19.3, "spin_polarisation_of_current_percent": -8}, "structure": {"cell": {"a": 8.058, "b": 4.768, "c": 8.247}, "sites": [["Ta", "4c", 0.1874, 0, 0], ["Ta", "4c", 0.3184, 0, 0.3329], ["Cr", "2a", 0, 0, 0.494], ["Cr", "2b", 0.5, 0, 0.827], ["Cr", "4d", 0, 0.2449, 0.2515], ["Co", "4e", 0.5, 0.2443, 0.0756], ["Ni", "4c", 0.2511, 0, 0.664]], "relaxed_in": "r²SCAN", "starting_structure": "a calculated one, made by putting other elements into a structure from the Materials Project or the Crystallography Open Database and relaxing it with the learned potential PET-OMat"}, "ground_state": {"method": "r²SCAN", "program": "dft", "energy_above_hull_meV_per_atom": 105, "magnetic_order": "ferrimagnetic", "kind_of_order_is_decided_in_this_method": false}, "notes_on_the_results": {"notes": ["The plasma frequency is 2.34 eV along b, 2.19 along c and 2.19 along a, with a root mean square of 2.24.", "The resistivity times λ is 15.9 × 10⁻¹⁶ Ω m² along b, 19.2 along a and 19.3 along c, with a harmonic mean of 18.0.", "The mean plasma frequency is 1.52 eV for the majority spin and 1.65 eV for the minority spin, which add in squares. In these sums the two spins have 0.36 and 0.56 states per eV and atom, with root-mean-square velocities of 1.79 and 1.57 × 10⁵ m/s. With one relaxation time, the current's spin polarisation is 8%, in favour of the minority spin.", "The remaining notes are on the crystal's structure and ground state.", "The magnetic order is undecided, since the lowest states are too close to rank with confidence."]}, "run_times": {"this_property": ["r²SCAN single point with band energies, 6 runs (12 atoms, 576 k-points, spin-polarised): from 49 s (bands at 93 k-points) to 94 s (bands at 320 k-points) on 16 vCPUs (AMD EPYC), summing to 7.1 min.", "BoltzTraP2, band interpolation and Boltzmann transport, 3 runs (12 atoms, 21 bands): from 6 s (228 irreducible k-points) to 11 s (616 irreducible k-points) on 4 vCPUs (AMD EPYC), summing to 24 s.", "Together these used 1.9 vCPU-hours."]}}